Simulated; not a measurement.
{"formula": "Mg4In2Bi", "space_group": "I-42d", "property": "electric field gradients and quadrupole couplings", "method": {"name": "r²SCAN", "program": "dft", "known_error": "In our tests on 74 crystals, 83 quadrupole couplings of various elements lay typically 10% from the measured ones, and within 25% four times in five, though small ones can be far off."}, "notes": ["The gradients are for atoms at rest. Vzz is the tensor's principal value of largest size. A coupling is the size of eQVzz/h, for the isotope's tabulated quadrupole moment Q (Stone, IAEA, INDC(NDS)-0833, 2021, and for Bi arXiv:2503.19488). The gradients are calculated with harder PAW data than usual, which can change the gradients at elements other than Bi by about a tenth.", "Spin–orbit coupling is left out, which can move the gradients at and beside In and Bi. In our tests it moved some heavy elements' by next to nothing, and Bi's in Bi₂Se₃ by over half."], "caution": "Some of these results are doubtful; see the notes after them.", "structure": {"cell": {"a": 8.779, "c": 9.104}, "sites": [["Mg", "16e", 0.0835, 0.1669, 0.293], ["In", "8d", 0.3813, 0.25, 0.125], ["Bi", "4a", 0, 0, 0]], "relaxed_in": "r²SCAN", "starting_structure": "a calculated one from the Alexandria database"}, "values": {"sites": {"Mg": {"Vzz_1e21_V_per_m2": 0.43, "asymmetry": 0.14, "isotope": "25Mg", "quadrupole_coupling_size_MHz": 2.07, "highest_NQR_line_MHz": 0.62}, "In": {"Vzz_1e21_V_per_m2": -4.94, "asymmetry": 0.52, "isotope": "115In", "quadrupole_coupling_size_MHz": 92.1, "highest_NQR_line_MHz": 15.0}, "Bi": {"Vzz_1e21_V_per_m2": 15.9, "asymmetry": 0.0, "Vzz_axis": "along c", "isotope": "209Bi", "quadrupole_coupling_size_MHz": 163, "highest_NQR_line_MHz": 27.1}}}, "ground_state": {"method": "r²SCAN", "program": "dft", "energy_above_hull_meV_per_atom": 138, "magnetic_order": "none"}, "notes_on_the_results": {"notes": ["By Löwdin's projections, Bi's p orbital along the axis of Vzz holds 1.42 electrons, and the two across it 1.47 each on average. These counts move charge from anions to cations, so they compare only between sites with like neighbours, and to about 0.03 electron. In our tests an imbalance of under 0.2 electron followed the gradient poorly.", "At Mg and In, a coarser mesh of k-points may change the gradient by up to a quarter, or by 0.04 × 10²¹ V/m² where it is small."]}, "run_times": {"this_property": ["r²SCAN single point with electric field gradients (14 atoms, 500 k-points, 800 eV cutoff): 65 s on 16 vCPUs (Intel Xeon).", "r²SCAN single point with electric field gradients (14 atoms, 256 k-points, 800 eV cutoff): 2.1 min on 4 vCPUs (Intel Xeon).", "r²SCAN single point (14 atoms, 256 k-points): 66 s on 4 vCPUs (Intel Xeon).", "Together these used 30 vCPU-minutes."]}}